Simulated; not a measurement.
{"formula": "Na2Mg2(SO4)3", "space_group": "C2/c", "property": "electric field gradients and quadrupole couplings", "method": {"name": "r²SCAN", "program": "dft", "known_error": "In our tests on 74 crystals, 83 quadrupole couplings of various elements lay typically 10% from the measured ones, and within 25% four times in five, though small ones can be far off."}, "notes": ["The gradients are for atoms at rest. Vzz is the tensor's principal value of largest size. A coupling is the size of eQVzz/h, for the isotope's tabulated quadrupole moment Q (Stone, IAEA, INDC(NDS)-0833, 2021). A site's number counts its element's sites in the structure's order.", "The remaining notes are on the crystal's structure and ground state.", "The gap in r²SCAN is typically 20 to 30% too narrow, by our tests."], "structure": {"cell": {"a": 15.098, "b": 8.657, "c": 8.779, "beta": 124.15}, "sites": [["Na", "4c", 0.25, 0.25, 0], ["Na", "4e", 0, 0.6026, 0.25], ["Mg", "8f", 0.1021, 0.2429, 0.5548], ["S", "4e", 0, 0.9507, 0.25], ["S", "8f", 0.1447, 0.3938, 0.237], ["O", "8f", 0.0505, 0.3424, 0.0571], ["O", "8f", 0.0563, 0.0445, 0.4166], ["O", "8f", 0.0798, 0.1525, 0.752], ["O", "8f", 0.1295, 0.3557, 0.3841], ["O", "8f", 0.1533, 0.4351, 0.7375], ["O", "8f", 0.2404, 0.3219, 0.2639]], "relaxed_in": "r²SCAN", "starting_structure": "a calculated one from the Materials Project"}, "values": {"sites": {"Na1": {"Vzz_1e21_V_per_m2": -1.03, "asymmetry": 0.66, "Vzz_axis": "at 30° to its shortest bond (to O)", "isotope": "23Na", "quadrupole_coupling_size_MHz": 2.59, "highest_NQR_line_MHz": 1.39}, "Na2": {"Vzz_1e21_V_per_m2": -0.85, "asymmetry": 0.13, "Vzz_axis": "at 28° to its shortest bond (to O)", "isotope": "23Na", "quadrupole_coupling_size_MHz": 2.15, "highest_NQR_line_MHz": 1.08}, "Mg": {"Vzz_1e21_V_per_m2": 0.41, "asymmetry": 0.2, "isotope": "25Mg", "quadrupole_coupling_size_MHz": 1.95, "highest_NQR_line_MHz": 0.581}, "S1": {"Vzz_1e21_V_per_m2": 0.88, "asymmetry": 0.08, "isotope": "33S", "quadrupole_coupling_size_MHz": 1.47, "highest_NQR_line_MHz": 0.735}, "S2": {"Vzz_1e21_V_per_m2": -0.93, "asymmetry": 0.59, "isotope": "33S", "quadrupole_coupling_size_MHz": 1.56, "highest_NQR_line_MHz": 0.824}, "O1": {"Vzz_1e21_V_per_m2": 13.9, "asymmetry": 0.15, "isotope": "17O", "quadrupole_coupling_size_MHz": 8.62, "highest_NQR_line_MHz": 2.57}, "O2": {"Vzz_1e21_V_per_m2": 13.9, "asymmetry": 0.03, "isotope": "17O", "quadrupole_coupling_size_MHz": 8.58, "highest_NQR_line_MHz": 2.57}, "O3": {"Vzz_1e21_V_per_m2": 14.2, "asymmetry": 0.11, "isotope": "17O", "quadrupole_coupling_size_MHz": 8.79, "highest_NQR_line_MHz": 2.63}, "O4": {"Vzz_1e21_V_per_m2": 14.0, "asymmetry": 0.09, "isotope": "17O", "quadrupole_coupling_size_MHz": 8.69, "highest_NQR_line_MHz": 2.6}, "O5": {"Vzz_1e21_V_per_m2": 14.1, "asymmetry": 0.08, "isotope": "17O", "quadrupole_coupling_size_MHz": 8.71, "highest_NQR_line_MHz": 2.61}, "O6": {"Vzz_1e21_V_per_m2": 13.9, "asymmetry": 0.15, "isotope": "17O", "quadrupole_coupling_size_MHz": 8.59, "highest_NQR_line_MHz": 2.56}}}, "ground_state": {"method": "r²SCAN", "program": "dft", "energy_above_hull_meV_per_atom": 0, "magnetic_order": "none"}, "run_times": {"this_property": ["r²SCAN single point with electric field gradients (38 atoms, 96 k-points): 20 s on 16 vCPUs (Intel Xeon)."]}}